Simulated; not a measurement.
{"material": "amorphous Al₆₁Sr₃₉ oxide", "family": "silicate glasses and oxynitrides", "design": {"base": "Al", "second": "Sr", "second_percent": 39, "third": null, "third_percent": 0, "fourth": null, "fourth_percent": 0, "nitrogen": 0}, "nominal_atomic_percent": {"Al": 26.46, "O": 56.62, "Sr": 16.92}, "method": "One cell of this glass, which learned potentials quenched from the melt and DFT then relaxed. One cell's values scatter about the glass's. Springs kept the hot anions from pairing. So fast a quench leaves more disorder than a real glass has, and the composition may really crystallise or unmix. VASP then calculated the cells in r²SCAN+rVV10 at one k-point, without spin. A cell counts as relaxed if no force is over 0.15 eV/Å. A learned potential proposes how the ions follow a strain or a field, and directions in which it slides are pinned. That can leave one cell's modulus a fifth too high. The moduli are Voigt's averages, an upper bound. Neighbours are counted within 1.32 times the cation's usual distance to its three nearest anions, and their means are over the cations. The mean bond length averages each kind of bond's median. The formation energy is from the elements' crystals and molecules, whose runs had their own cutoff and k-meshes, with no correction. The electrons' responses are plain r²SCAN's. The spectrum is of independent electrons on a finer mesh, with the empty bands raised by HSE06's shift. Tauc's line is fitted where α is 30,000 to 200,000 per cm, and no gap is given where it ends well below the cells' lowest transitions. The index is at 633 nm, from ε∞ in a finite field, with that spectrum's dispersion.", "check_against_measurements": {"summary": "Against measurements on dense films and bulk glasses of oxides and oxynitrides, this method's mean error, and its root-mean-square error in a change, were: density 1% low and 5% (45 cases); Young's modulus 18% low and 21% (29 cases); index 1% high and 3% (34 cases); dielectric constant κ 3% low and 37% (76 cases); Tauc gap 13% low and 23% (31 cases, and 1 with no value). Over amorphous materials of all sorts, they were 1% high and 2% for 50 bond lengths, and 1% high and 13% for 53 coordination numbers. No formation energy or thermal conductivity was compared.", "properties": {"density": {"bar": "met", "least_change_taken_as_resolved": "12%"}, "Young's modulus": {"bar": "missed, with an error in a change of 21% (23% among films), against a bar of 11% and 64% for predicting no change", "least_change_taken_as_resolved": "26%"}, "refractive index": {"bar": "missed, with an error in a change of 4.1% among films, against a bar of 3.5% and 19% for predicting no change", "least_change_taken_as_resolved": "7%"}, "dielectric constant κ": {"bar": "missed, with an error in a change of 37% (45% among films), against a bar of 15% and 90% for predicting no change", "least_change_taken_as_resolved": "45%"}, "Tauc gap": {"bar": "missed, with an error in a change of 23%, against a bar of 9% and 39% for predicting no change", "least_change_taken_as_resolved": "26%"}, "mean bond length": {"bar": "missed, with an error in a change of 2.7% among films, against a bar of 2% and 22% for predicting no change", "least_change_taken_as_resolved": "4%"}, "mean coordination number": {"bar": "missed, with an error in a change of 13% (15% among films), against a bar of 10% and 69% for predicting no change", "least_change_taken_as_resolved": "17%"}}}, "atoms_in_the_cell": {"Al": 26, "O": 56, "Sr": 17}, "density_g_per_cm3": 3.691, "youngs_modulus_gpa": 92.476, "mean_coordination": 5.256, "mean_bond_length_angstrom": 2.207, "formation_energy_ev_per_atom": -3.261, "bulk_modulus_gpa": 78.56, "shear_modulus_gpa": 35.464, "failures": [], "structure_from_the_learned_potential": {"cubic_cell_side_angstrom": 11.16, "positions_angstrom": {"Al": [[7.499, 0.588, 6.709], [0.47, 3.928, 10.128], [1.082, 6.202, 8.752], [6.695, 3.119, 8.276], [4.081, 6.234, 4.728], [8.121, 3.746, 2.606], [8.165, 3.514, 10.753], [3.164, 10.683, 0.946], [4.074, 6.848, 7.922], [4.562, 10.108, 6.885], [10.15, 1.272, 2.471], [8.261, 2.634, 5.111], [5.633, 8.955, 4.176], [10.31, 4.326, 4.12], [10.454, 10.776, 7.832], [0.717, 1.092, 10.658], [4.05, 2.109, 1.88], [10.719, 8.347, 9.694], [6.815, 5.886, 9.28], [6.654, 6.126, 0.997], [5.486, 3.915, 3.011], [10.871, 7.927, 6.538], [0.776, 7.166, 3.962], [5.469, 8.906, 0.831], [1.454, 2.04, 3.875], [7.933, 8.379, 10.831]], "O": [[2.494, 6.615, 3.954], [7.431, 2.284, 9.671], [10.75, 1.29, 0.809], [10.921, 9.047, 8.053], [1.324, 5.057, 0.044], [10.976, 5.895, 4.689], [0.2, 0.087, 6.455], [0.301, 0.723, 3.563], [7.14, 5.028, 10.815], [2.421, 2.113, 2.423], [5.456, 7.223, 4.394], [9.475, 9.16, 10.604], [3.744, 5.99, 6.435], [5.522, 9.458, 2.488], [7.438, 4.701, 8.178], [3.37, 11.079, 7.718], [5.174, 2.113, 3.221], [7.595, 7.436, 9.383], [2.696, 6.772, 9.064], [0.725, 3.619, 3.853], [4.479, 9.919, 5.151], [7.961, 2.746, 1.158], [7.959, 0.859, 5.028], [7.269, 2.356, 6.786], [1.512, 2.515, 10.087], [4.002, 9.423, 11.151], [7.068, 3.512, 4.129], [6.794, 9.705, 11.082], [9.139, 10.994, 2.316], [9.195, 7.482, 6.351], [4.305, 4.573, 4.14], [0.79, 6.712, 7.102], [4.59, 8.525, 7.677], [7.312, 9.186, 4.689], [5.152, 5.961, 8.944], [5.252, 7.13, 0.773], [9.332, 5.021, 2.789], [0.93, 8.437, 10.736], [9.339, 2.563, 3.405], [2.41, 9.861, 2.278], [0.899, 4.445, 8.443], [7.991, 7.295, 1.075], [4.401, 0.8, 0.816], [6.71, 5.04, 2.339], [2.402, 2.014, 5.361], [8.727, 10.796, 7.509], [9.866, 3.914, 10.388], [0.384, 8.581, 5.006], [4.965, 2.821, 8.4], [4.408, 3.786, 1.386], [9.513, 3.771, 5.633], [10.884, 0.496, 9.287], [1.912, 11.064, 10.949], [6.071, 10.946, 7.292], [10.642, 6.621, 9.439], [0.41, 7.446, 2.297]], "Sr": [[2.236, 4.569, 2.279], [2.491, 9.324, 9.182], [4.778, 2.524, 5.654], [9.631, 10.327, 4.728], [8.745, 0.406, 10.79], [1.671, 4.795, 5.924], [3.72, 4.339, 10.053], [0.1, 9.757, 1.449], [5.114, 0.614, 9.596], [6.827, 0.343, 2.794], [7.324, 8.649, 7.269], [8.005, 6.817, 4.077], [10.253, 6.118, 0.767], [9.631, 5.245, 7.53], [2.09, 10.372, 4.688], [2.629, 7.593, 1.097], [1.63, 1.608, 7.618]]}}, "structure_relaxed_by_dft": {"cubic_cell_side_angstrom": 11.157, "positions_angstrom": {"Al": [[7.498, 0.592, 6.709], [0.472, 3.935, 10.127], [1.087, 6.214, 8.741], [6.689, 3.128, 8.264], [4.081, 6.227, 4.732], [8.113, 3.742, 2.597], [8.164, 3.513, 10.748], [3.163, 10.674, 0.952], [4.076, 6.845, 7.931], [4.569, 10.103, 6.883], [10.138, 1.28, 2.468], [8.254, 2.635, 5.109], [5.628, 8.942, 4.172], [10.304, 4.315, 4.111], [10.452, 10.788, 7.838], [0.724, 1.107, 10.663], [4.053, 2.096, 1.883], [10.707, 8.357, 9.689], [6.817, 5.886, 9.276], [6.648, 6.12, 0.999], [5.486, 3.904, 3.021], [10.882, 7.945, 6.54], [0.776, 7.162, 3.963], [5.456, 8.897, 0.83], [1.451, 2.026, 3.87], [7.928, 8.382, 10.827]], "O": [[2.49, 6.605, 3.96], [7.432, 2.294, 9.656], [10.754, 1.31, 0.815], [10.919, 9.057, 8.049], [1.325, 5.066, 0.052], [10.978, 5.883, 4.682], [0.206, 0.089, 6.458], [0.29, 0.717, 3.557], [7.142, 5.025, 10.811], [2.421, 2.095, 2.421], [5.462, 7.21, 4.398], [9.465, 9.17, 10.6], [3.744, 5.99, 6.442], [5.513, 9.444, 2.487], [7.435, 4.709, 8.16], [3.374, 11.074, 7.714], [5.164, 2.099, 3.232], [7.601, 7.435, 9.375], [2.697, 6.78, 9.074], [0.724, 3.604, 3.854], [4.484, 9.915, 5.148], [7.954, 2.736, 1.15], [7.969, 0.858, 5.029], [7.255, 2.359, 6.777], [1.521, 2.527, 10.083], [3.986, 9.409, 11.152], [7.06, 3.499, 4.115], [6.78, 9.699, 11.079], [9.132, 10.998, 2.306], [9.204, 7.495, 6.343], [4.292, 4.566, 4.143], [0.81, 6.729, 7.091], [4.59, 8.521, 7.677], [7.308, 9.194, 4.682], [5.152, 5.954, 8.949], [5.245, 7.121, 0.773], [9.33, 5.02, 2.777], [0.919, 8.443, 10.734], [9.337, 2.57, 3.404], [2.408, 9.85, 2.285], [0.898, 4.457, 8.441], [7.985, 7.291, 1.069], [4.412, 0.783, 0.824], [6.705, 5.029, 2.336], [2.403, 1.99, 5.352], [8.727, 10.798, 7.512], [9.864, 3.915, 10.386], [0.389, 8.582, 5.001], [4.956, 2.827, 8.401], [4.409, 3.776, 1.395], [9.499, 3.781, 5.628], [10.889, 0.502, 9.295], [1.917, 11.071, 10.951], [6.074, 10.938, 7.294], [10.645, 6.631, 9.427], [0.401, 7.447, 2.298]], "Sr": [[2.244, 4.561, 2.291], [2.49, 9.329, 9.185], [4.765, 2.513, 5.658], [9.633, 10.325, 4.722], [8.733, 0.411, 10.805], [1.671, 4.791, 5.92], [3.728, 4.334, 10.075], [0.11, 9.765, 1.457], [5.117, 0.62, 9.594], [6.825, 0.321, 2.817], [7.33, 8.648, 7.257], [8.021, 6.824, 4.074], [10.252, 6.13, 0.766], [9.631, 5.259, 7.515], [2.094, 10.37, 4.69], [2.606, 7.568, 1.06], [1.647, 1.602, 7.619]]}}, "run_times": ["melt and quench on the learned potential PET-MAD-S 1.6 (with VASP's single points, to correct its pressure), 6 runs (97 to 99 atoms): 4,377 to 9,338 s each on 4 vCPUs (AMD EPYC, Intel Xeon).", "r²SCAN+rVV10 relaxation in VASP, 6 runs (97 to 99 atoms): 189 to 1,262 s each on 16 vCPUs (AMD EPYC, Intel Xeon).", "r²SCAN response to a field in VASP, 4 runs (97 to 99 atoms): 891 to 1,604 s each on 16 vCPUs (AMD EPYC, Intel Xeon).", "r²SCAN+rVV10 force constants in VASP, 4 runs (97 to 99 atoms): 575 to 1,040 s each on 16 vCPUs (AMD EPYC, Intel Xeon).", "r²SCAN+rVV10 elastic constants in VASP, 6 runs (97 to 99 atoms): 703 to 1,430 s each on 16 vCPUs (AMD EPYC).", "HSE06 levels in VASP, 4 runs (97 to 99 atoms): 146 to 243 s each on 16 vCPUs (AMD EPYC, Intel Xeon).", "r²SCAN optical spectrum in VASP, 4 runs (97 to 99 atoms): 441 to 863 s each on 16 vCPUs (AMD EPYC, Intel Xeon)."]}